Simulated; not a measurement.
{"formula": "MgO", "space_group": "Fm-3m", "property": "the elastic constants, and the bulk, shear and Young's moduli, in a hybrid", "method": {"name": "small strains in a hybrid, starting from the crystal as relaxed in PBE0", "program": "dft", "run_in": "PBE0", "as_run": ["The DFT code strained the relaxed crystal in PBE0. Its stresses are corrected for a coarse k-mesh by runs of r²SCAN."], "in_general": "The crystal is strained slightly along each independent direction, in the hybrid that relaxed it and its own magnetic order. Each cell's atoms are relaxed on a coarse k-mesh, and r²SCAN's change of stress on a fine one corrects for that, except in a magnetic or correlated insulator, or where a strain nearly closes r²SCAN's gap. The moduli are Hill's means at 0 K. The DFT code relaxes the crystal and each strained cell's atoms, and gives the stresses. Our own scripts combine them and fit the constants."}, "notes": ["The DFT code strained the relaxed crystal in PBE0. Its stresses are corrected for a coarse k-mesh by runs of r²SCAN."], "values": {"bulk_modulus_in_GPa": 167, "shear_modulus_in_GPa": 133, "Young's_modulus_in_GPa": 314}, "structure": {"cell": {"a": 4.202}, "sites": [["Mg", "4a", 0, 0, 0], ["O", "4b", 0.5, 0.5, 0.5]], "relaxed_in": "PBE0", "starting_structure": "a measured one from the Crystallography Open Database"}, "notes_on_the_results": {"notes": ["Elastic constants in GPa (atoms relaxed under strains of about 1%): C₁₁ = 306, C₁₂ = 97.5, C₄₄ = 156.", "A polycrystal, by Hill's mean: bulk modulus 167 GPa, shear modulus 133 GPa, Young's modulus 314 GPa, Poisson's ratio 0.19.", "Held at the hybrid's lattice and not its own, and with its atoms relaxed, r²SCAN gives a bulk modulus of 168 GPa and a shear modulus of 136 GPa."]}, "run_times": {"this_calculation": ["r²SCAN relaxation in a fixed cell for the elastic constants, 3 runs (2 atoms, 10×10×10 k-mesh, 1 step): 3 to 5 s each on 4 vCPUs (AMD EPYC), summing to 12 s.", "PBE0 relaxation in a fixed cell for the elastic constants, 2 runs (2 atoms, 6×6×6 k-mesh, 1 step): 2 to 5 s each on 16 vCPUs (AMD EPYC).", "r²SCAN single point for the elastic constants, 4 runs (2 atoms): from 1 s (6×6×6 k-mesh) to 3 s (10×10×10 k-mesh) on 4 vCPUs (AMD EPYC), summing to 8 s.", "Together these used 3.2 vCPU-minutes."]}}